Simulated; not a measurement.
{"formula": "La2Pd2Si3", "space_group": "Cmcm", "property": "plasma frequency and Fermi velocity", "method": {"name": "r²SCAN", "program": "The DFT code and BoltzTraP2 26.3.1", "known_error": "In our tests on 28 metals, its plasma frequencies missed the measured ones by 13% in the median and were mostly too high, most of all in the magnets Fe and FeSn, at 1.7 and 2.6 times the measured."}, "notes": ["BoltzTraP2 interpolated the bands from 2261 irreducible k-points. The sums over the Fermi surface are at 300 K, without spin–orbit coupling. The plasma frequency is Drude's, unscreened. All electrons are taken to have one mean free path λ, which isn't calculated. Correlations that make electrons heavier are left out."], "structure": {"cell": {"a": 4.382, "b": 18.427, "c": 6.993}, "sites": [["La", "4c", 0, 0.0557, 0.25], ["La", "4c", 0, 0.8442, 0.25], ["Pd", "8f", 0, 0.3053, 0.5481], ["Si", "4c", 0, 0.2242, 0.25], ["Si", "8f", 0, 0.4417, 0.0744]], "relaxed_in": "r²SCAN", "starting_structure": "a calculated one from the Alexandria database"}, "values": {"plasma_frequency_eV": 2.21, "rms_fermi_velocity_1e5_m_per_s": 2.98, "resistivity_times_mean_free_path_1e-16_ohm_m2": 33.1, "lowest_plasma_frequency_eV": 1.78, "highest_plasma_frequency_eV": 2.67, "resistivity_times_mean_free_path_along_best_axis_1e-16_ohm_m2": 24.6, "resistivity_times_mean_free_path_along_worst_axis_1e-16_ohm_m2": 48.7}, "ground_state": {"method": "r²SCAN", "program": "dft", "energy_above_hull_meV_per_atom": 98, "magnetic_order": "none"}, "notes_on_the_results": {"notes": ["The plasma frequency is 2.67 eV along a, 2.10 along c and 1.78 along b, with a root mean square of 2.21. On their own k-mesh, these sums have 0.43 states per eV and atom at the Fermi level.", "The resistivity times λ is 24.6 × 10⁻¹⁶ Ω m² along a, 33.9 along c and 48.7 along b, with a harmonic mean of 33.1."]}, "run_times": {"this_property": ["r²SCAN single point with band energies, 10 runs (14 atoms, 162 k-points): from 11 s (bands at 62 k-points) to 75 s (bands at 864 k-points) on 16 vCPUs, summing to 5.7 min.", "BoltzTraP2, band interpolation and Boltzmann transport, 5 runs (14 atoms, 6 bands): from 2 s (62 irreducible k-points) to 30 s (2,261 irreducible k-points) on 4 vCPUs, summing to 44 s.", "Together these used 94 vCPU-minutes."]}}